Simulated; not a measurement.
{"formula": "VNi9Ge2", "space_group": "P4/mmm", "property": "magnetic ground state among collinear orders", "method": {"name": "r²SCAN", "program": "dft", "known_error": "On metals of V to Ni other than oxides and halides in our tests, it told rightly whether a magnet has a net moment or is an antiferromagnet in 82 of 96, made strong magnets' net moments 14% too large on average, and gave moments to 13 of 22 that have no magnetic order. Its competing phases and elements may have used any of our builds. Put on one zero, their energies agreed within 0.13 meV per atom in nine of ten, but about one magnetic run in fifty ended in another state."}, "values": {"magnetic_order": "none", "kind_of_order_is_decided_in_this_method": true, "net_moment_μB_per_formula_unit": 0.0}, "structure": {"cell": {"a": 3.528, "c": 10.573}, "sites": [["V", "1a", 0, 0, 0], ["Ni", "1c", 0.5, 0.5, 0], ["Ni", "2e", 0, 0.5, 0.5], ["Ni", "2h", 0.5, 0.5, 0.3319], ["Ni", "4i", 0, 0.5, 0.1625], ["Ge", "2g", 0, 0, 0.3346]], "relaxed_in": "r²SCAN", "starting_structure": "a calculated one from the Alexandria database"}, "ground_state": {"method": "r²SCAN", "program": "dft", "energy_above_hull_meV_per_atom": 3}, "notes_on_the_results": {"notes": ["No lower state came from starting with parallel or opposed spins."]}}